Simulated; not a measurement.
{"formula": "Tl2ErYS4", "space_group": "P2/m", "property": "effective masses", "method": {"name": "r²SCAN+rVV10 without spin–orbit coupling or phonons, as the bare bands' conductivity masses, averaged over each edge's carriers at 300 K", "program": "Our DFT code and BoltzTraP2 26.3.1", "known_error": "We have no test with 4f electrons in the core, and in our tests against HSE06 with spin–orbit coupling, r²SCAN's mean masses were 8% off for the electrons of 12 semiconductors and 13% off for the holes of nine, which were mostly too light."}, "notes": ["A carrier's mass is the harmonic mean over directions.", "The distance to the next band is the least at one k-point, among the states within 0.1 eV of the edge.", "Spin–orbit coupling on its heavy atoms can change the masses markedly.", "Real 4f levels, which are left out, can lie within the gap, and then take the place of a band edge.", "Coordinates of k are in the reciprocal axes of the conventional cell.", "The remaining notes are on the crystal's structure and ground state.", "Er is calculated as trivalent, with its 4f electrons held in the core, so their moment and levels are left out. Its PAW file is pslibrary's, regenerated with an added f projector that was set by agreement with VASP.", "The gap in r²SCAN+rVV10 is typically 20 to 30% too narrow, by our tests.", "With spin–orbit coupling a gap in r²SCAN+rVV10 is usually too narrow, so it needn't be nearer the real one than the gap without.", "The ground state's values with spin–orbit coupling are our DFT code's without it, plus the changes that VASP finds in r²SCAN, since our DFT code can't add it with our PAW files that hold 4f electrons in the core."], "caution": "The crystal's structure or ground state is in some doubt; see the notes after the results.", "structure": {"cell": {"a": 6.876, "b": 3.969, "c": 7.804, "beta": 107.08}, "sites": [["Tl", "1a", 0, 0, 0], ["Tl", "1e", 0.5, 0.5, 0], ["Er", "1f", 0, 0.5, 0.5], ["Y", "1g", 0.5, 0, 0.5], ["S", "2m", 0.2303, 0, 0.6985], ["S", "2n", 0.2642, 0.5, 0.3004]], "relaxed_in": "r²SCAN+rVV10", "starting_structure": "a calculated one from the Alexandria database"}, "values": {"electron_mass_mₑ": 0.9, "electron_masses_by_direction_mₑ": {"at 4° from the normal to the ab plane": 0.65, "at 4° from a": 1.1, "along b": 1.2}, "electron_density_of_states_mass_mₑ": 1.2, "effective_density_of_conduction_states_at_300_K_per_cm3": 3.4e+19, "conduction_bottom_at": "zone-boundary point k = (0.5, 0.5, −0.5)", "distance_to_the_next_conduction_band_eV": 0.05, "hole_mass_mₑ": 0.36, "hole_masses_by_direction_mₑ": {"normal to the ab plane": 0.2, "along a": 0.62, "along b": 0.62}, "hole_density_of_states_mass_mₑ": 0.41, "effective_density_of_valence_states_at_300_K_per_cm3": 6.6e+18, "valence_top_at": "zone-boundary point k = (0, 0, 0.5)", "distance_to_the_next_valence_band_eV": 0.85}, "ground_state": {"method": "r²SCAN+rVV10", "program": "our DFT code", "energy_above_hull_meV_per_atom": 0, "magnetic_order_without_4f_moments": "none"}, "notes_on_the_results": {"notes": ["The remaining notes are on the crystal's structure and ground state.", "The ground state's band edges weren't searched for again with spin–orbit coupling, so its gap with that may be too wide."]}, "run_times": {"this_property": ["Our DFT code, r²SCAN+rVV10 single point with band energies, 5 runs (8 atoms, 50 k-points): from 6 s (bands at 80 k-points) to 20 s (bands at 262 k-points) on 16 vCPUs (Intel Xeon), summing to 62 s.", "BoltzTraP2, band interpolation and Boltzmann transport (8 atoms, 5 bands, 589 irreducible k-points): 7 s on 4 vCPUs (AMD EPYC).", "Together these used 17 vCPU-minutes."]}}